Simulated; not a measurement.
{"formula": "CaCu3Ni4O12", "space_group": "Im-3", "property": "orbital make-up of the electronic states", "method": {"name": "r²SCAN+U (U = 3 eV on Cu and 2.4 eV on Ni), with Löwdin's projections of the states", "program": "our DFT code", "known_error": "In our tests on eleven compounds of Cr to Ni, VASP's U, which acts on other orbitals than our DFT code's, gave the d states 1 to 9 points more of the valence edge, in one made the lowest empty state another band's, and moved the d states' centre up by up to 0.4 eV and the anion's p down by up to 0.6 in the five where those were compared, while another choice of orbitals often changes a share by 10 to 60% of itself."}, "notes": ["Our DFT code projects the states on free atoms' orbitals, made orthogonal by Löwdin's method, and our own script averages over energy, so counts and shares are approximate.", "A shell's centre is the mean energy of the middle 80% of its filled states, over all its element's atoms, and its marks are the means around their 10% and 90% points. Its count includes its share of the bonds, so a formally empty shell has one too.", "What a shell has below the lowest energy that is counted, as in the 2s bands of N, O and F, is left out, so its count can be short.", "Energies are from the Fermi level, and states are counted down to −12 eV. A shell may have gaps between its marks, so its centre is a mean and needn't be a level. Weight in a distant band can pull a mark far out, and the centre too.", "The U lowers the filled states of the shell that it acts on and raises the empty ones, so these figures depend on its size.", "Densities of states are of both spins, and are converged to about 5%, except beside narrow peaks and in dips. Those at the Fermi level are averaged over about 0.1 eV, so beside a steep edge they take in its tail.", "The rest of the states lies in shells that aren't named, such as most elements' outer s, or in no orbital, as between the atoms. Most metals' empty p shells aren't projected on, so their neighbours' counts and shares take in part of that weight.", "The empty d shell of Ca is projected on for the shares, and not for the counts.", "The d shell of Ca is wide enough to take in part of the neighbours' states, so its weight at the Fermi level can be too high.", "The remaining notes are on the crystal's structure and ground state.", "r²SCAN+U can choose the wrong magnetic order, or give one to a crystal that really has none."], "caution": "The crystal's structure or ground state is in some doubt; see the notes after the results.", "structure": {"cell": {"a": 7.163}, "sites": [["Ca", "2a", 0, 0, 0], ["Cu", "6b", 0, 0.5, 0.5], ["Ni", "8c", 0.25, 0.25, 0.25], ["O", "24g", 0, 0.1747, 0.3098]], "relaxed_in": "r²SCAN+U (U = 3 eV on Cu and 2.4 eV on Ni)", "starting_structure": "a calculated one from the Materials Project"}, "values": {"filled_shells": {"Cu 3d": {"electrons_per_atom": 9.1, "centre_eV": -4.12, "lower_mark_eV": -6.1, "upper_mark_eV": -2.2}, "Ni 3d": {"electrons_per_atom": 8.0, "centre_eV": -3.78, "lower_mark_eV": -6.2, "upper_mark_eV": -1.4}, "O 2p": {"electrons_per_atom": 5.0, "centre_eV": -3.3, "lower_mark_eV": -6.3, "upper_mark_eV": -0.6}}, "states_at_the_fermi_level_per_eV_per_atom": 0.19, "mean_states_per_eV_per_atom_in_ranges_from_the_fermi_level": {"−1.5 to 0 eV": 0.73, "−0.3 to 0 eV": 0.3, "0 to 0.3 eV": 0.16, "0 to 1.5 eV": 0.28}, "shares_at_the_fermi_level_percent": {"O 2p": 70, "Ni 3d": 22, "Cu 3d": 4, "the rest": 4}, "states_at_the_fermi_level_per_eV_per_atom_of_its_element": {"Ca 3d": 0.011, "Cu 3d": 0.052, "Ni 3d": 0.2, "O 2p": 0.22}}, "ground_state": {"method": "r²SCAN+U", "program": "our DFT code", "energy_above_hull_meV_per_atom": 54, "magnetic_order": "ferromagnetic"}, "notes_on_the_results": {"notes": ["Within 1.5 eV of the Fermi level the density of states, per eV and atom and averaged over about 0.1 eV, is highest (1.06) at −0.55 eV. It stays above half of that from −1.78 to −0.33 eV, which reaches beyond those 1.5 eV. Within 1.5 eV of the Fermi level it is lowest (0.13) at +0.80 eV.", "The remaining notes are on the crystal's structure and ground state.", "The electrons with a U may settle in several states, and this is the lowest that a search found in this cell.", "The crystal comes out as a metal with its U, which suits insulators: a U favours moments, and an order of charges or orbitals that would open a gap can be missed."]}, "run_times": {"this_property": ["Our DFT code, r²SCAN+U single point with density of states, 2 runs (20 atoms, 7×7×7 k-mesh, 13×13×13 k-mesh for the density of states, spin-polarised): 51 to 58 s each on 16 vCPUs (AMD EPYC).", "Of these, the runs added for the analysis of the shells (methods run: r²SCAN+U) used 14 vCPU-minutes.", "Of these, the runs added for the analysis of the Fermi level (methods run: r²SCAN+U) used 15 vCPU-minutes.", "A calculation may also rest on runs that weren't added for it."]}}